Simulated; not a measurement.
{"formula": "Ca2NiCoN2", "space_group": "Pmmm", "property": "orbital make-up of the electronic states", "method": {"name": "r²SCAN, with Löwdin's projections of the states", "program": "our DFT code", "known_error": "In our tests on 61 crystals, our DFT code and VASP agreed within 0.05 eV on a centre and 1 point on a share nine times in ten, but another choice of orbitals often changes a share by 10 to 60% of itself, and typically moves a centre by 0.1 eV, or by 0.3 for an early metal's d and 0.7 for a metal's p."}, "notes": ["Our DFT code projects the states on free atoms' orbitals, made orthogonal by Löwdin's method, and our own script averages over energy, so counts and shares are approximate.", "A shell's centre is the mean energy of the middle 80% of its filled states, over all its element's atoms, and its marks are the means around their 10% and 90% points. Its count includes its share of the bonds, so a formally empty shell has one too.", "What a shell has below the lowest energy that is counted, as in the 2s bands of N, O and F, is left out, so its count can be short.", "Energies are from the valence-band top, and states are counted down to −12 eV. A shell may have gaps between its marks, so its centre is a mean and needn't be a level. Weight in a distant band can pull a mark far out, and the centre too.", "The shares of the highest filled and the lowest empty state are means over any states that are degenerate with them. Those within 0.3 eV can differ, since a flatter band nearby can outweigh that state.", "The rest of the states lies in shells that aren't named, such as most elements' outer s, or in no orbital, as between the atoms. Most metals' empty p shells aren't projected on, so their neighbours' counts and shares take in part of that weight.", "The empty d shell of Ca is projected on for the shares, and not for the counts.", "The d shell of Ca is wide enough to take in part of the neighbours' states, so its weight in the filled states can be too high.", "The remaining notes are on the crystal's structure and ground state.", "r²SCAN can choose the wrong magnetic order, or give one to a crystal that really has none."], "caution": "The crystal's structure or ground state is in some doubt; see the notes after the results.", "values": {"filled_shells": {"Ni 3d": {"electrons_per_atom": 8.7, "centre_eV": -2.1, "lower_mark_eV": -4.6, "upper_mark_eV": -0.9}, "Co 3d": {"electrons_per_atom": 7.7, "centre_eV": -2.0, "lower_mark_eV": -4.9, "upper_mark_eV": -0.4}, "N 2p": {"electrons_per_atom": 4.6, "centre_eV": -4.04, "lower_mark_eV": -6.0, "upper_mark_eV": -1.5}}, "shares_within_0.3_eV_of_the_valence_band_top_percent": {"Co 3d": 47, "Ni 3d": 27, "N 2p": 16, "Ca 3d": 5, "the rest": 4}, "shares_within_0.3_eV_of_the_conduction_band_bottom_percent": {"Ni 3d": 37, "Ca 3d": 24, "N 2p": 18, "Co 3d": 11, "the rest": 10}, "shares_of_the_highest_filled_state_percent": {"Co 3d": 58, "N 2p": 11, "Ni 3d": 11, "Ca 3d": 1, "the rest": 19}, "shares_of_the_lowest_empty_state_percent": {"Ca 3d": 39, "Ni 3d": 32, "N 2p": 14, "Co 3d": 5, "the rest": 11}}, "structure": {"cell": {"a": 3.55, "b": 3.547, "c": 7.036}, "sites": [["Ca", "2q", 0, 0, 0.2486], ["Ni", "1f", 0.5, 0.5, 0], ["Co", "1h", 0.5, 0.5, 0.5], ["N", "1b", 0.5, 0, 0], ["N", "1g", 0, 0.5, 0.5]], "relaxed_in": "r²SCAN", "starting_structure": "a calculated one from the Open Quantum Materials Database"}, "ground_state": {"method": "r²SCAN", "program": "our DFT code", "energy_above_hull_meV_per_atom": 0, "magnetic_order": "antiferromagnetic"}, "notes_on_the_results": {"notes": ["The remaining notes are on the crystal's structure and ground state.", "In its magnetic order, a distortion shifts atoms by up to 0.01 Å, which is averaged out in the structure that is given.", "Calculated moments can open a gap as narrow as this crystal's in one that is really a metal, as r²SCAN's do in TaSe₂, though a real gap may also be wider."]}, "run_times": {"this_property": ["Our DFT code, r²SCAN single point with density of states, 2 runs (24 atoms, 100 k-points, 648-point k-mesh for the density of states, spin-polarised): 60 to 68 s each on 16 vCPUs (AMD EPYC).", "Of these, the runs added for the analysis of the shells (methods run: r²SCAN) used 16 vCPU-minutes.", "Of these, the runs added for the analysis of the band edges (methods run: r²SCAN) used 18 vCPU-minutes.", "A calculation may also rest on runs that weren't added for it."]}}